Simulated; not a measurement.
{"formula": "LiC2O2", "space_group": "C2/m", "property": "point defect", "of": {"defect": "S on O's site", "site": ["O", "4h", 0, 0.2597, 0.5]}, "method": {"name": "r²SCAN supercell at one k-point, searched from several starting structures in PBEsol, relaxed in VASP, given its energies by single points in our DFT code, corrected for its size, and set against HSE06's band edges", "program": "VASP 6.6.1 for the supercells' structures, with our DFT code for their energies, our DFT code for the band edges and the permittivity, and pydefect 0.10.1 for the correction", "known_error": "This sort of defect wasn't checked systematically, but donors' levels deeper than 0.1 eV were 0.4 eV from measured ones on average, and anion vacancies' 0.6 eV, and localised holes were up to 0.8 eV too deep; formation energies were 0.5 eV off for Schottky and Frenkel pairs, nearly all in halides, and a like calculation of neutral oxygen vacancies was 0.8 eV off. All those tests but the oxygen vacancies' had VASP's energies for the supercells, and not our DFT code's. The cells weren't relaxed again in our DFT code, which would usually change the energies only slightly."}, "notes": ["The remaining notes are on the crystal's structure and ground state.", "The gap in r²SCAN is typically 20 to 30% too narrow, by our tests."], "caution": "Some of these results are doubtful; see the notes after them.", "structure": {"cell": {"a": 7.126, "b": 9.53, "c": 3.294, "beta": 101.2}, "sites": [["Li", "4g", 0, 0.1459, 0], ["C", "4h", 0, 0.3914, 0.5], ["C", "4i", 0.3603, 0, 0.334], ["O", "4h", 0, 0.2597, 0.5], ["O", "4i", 0.1925, 0, 0.1342]], "relaxed_in": "r²SCAN", "starting_structure": "a calculated one from the Materials Project"}, "values": {"host_band_gap_eV": 3.7, "stable_charges": [1, 0], "transition_levels": [{"charges": "+1/0", "above_valence_band_eV": 0.61, "below_conduction_band_eV": 3.09, "kind": "hole localised at the defect"}], "formation_energy_with_fermi_level_at_valence_band_top_eV": {"+1": 0.22, "0": 0.82, "-1": 4.67}, "formation_energy_with_fermi_level_in_mid_gap_eV": 0.82, "growth_for_these_energies": {"favours_the_defect": "most", "chemical_potentials_from_elements_at_0_K_eV": {"S": -0.11, "O": -2.05}, "in_equilibrium_with": ["the phases into which the crystal would decompose, in its place", "elemental C", "solid CO₂ from the Materials Project", "solid Li₂CO₃ from the Materials Project", "solid Li₂SO₄ from the Materials Project"]}, "unpaired_electrons": {"+1": 1, "0": 0}}, "ground_state": {"method": "r²SCAN", "program": "our DFT code", "energy_above_hull_meV_per_atom": 294, "magnetic_order": "none"}, "notes_on_the_results": {"notes": ["Charges from +2 to −2 were calculated, in a supercell of 80 atoms whose images lie 9.5 Å apart. There, at one mean-value k-point, away from Γ, VASP relaxed 13 defect structures with PBEsol, and then, with r²SCAN, the best at each charge that the defect held. A relaxation stops, often at its first step in the second functional, once it is predicted to gain under 4 meV more in the first or 8 meV in the second, and that gain is counted. One that runs out of steps may have up to 50 meV left. The size correction (after Kumagai and Oba) uses a static permittivity of 3.7 to 6.2 by axis. Of two sites it is on the one that is lowest at a charge of 0, by 0.36 eV in PBEsol. Its other charges were started only there, and on another site its levels may differ.", "Aligned by the mean electrostatic potential, HSE06's valence-band top lies 0.76 eV below r²SCAN's, and its conduction-band bottom 0.39 eV above r²SCAN's, whose gap is 2.55 eV with the supercell's settings. Unless it is said below, a deep level stays put while those edges move, so its depth changes by that edge's shift.", "The formation energies and levels are from single points in our DFT code with r²SCAN, at the same k-point, on the structures that VASP relaxed: the perfect cell's and the defect's at charges of +1, 0 and −1, and also as the trapped hole distorts it. The elements' energies are our DFT code's too, as the chemical potentials are. The structures, the spins, the orbitals that decide which states count and the relaxation that follows a capture are VASP's. So are r²SCAN's own gap and band edges above, and the energy by which the perfect crystal traps a carrier, which therefore compares only roughly with the energies here.", "At the level (+1/0) the hole is localised on a single S (one with 1 C and 2 Li neighbours). Its energy is taken from the orbital that it empties, in the distorted cell with that orbital filled, since r²SCAN would spread it out, and moves with the valence-band top from r²SCAN to HSE06. In our tests holes that spread this far over their neighbours came out 0.2 to 0.3 eV too deep in a cell of the usual size. No negative state was found to be stable in the gap (though the crossing (0/−1) lies only 0.15 eV inside the conduction band).", "At a charge of 0, it has 1 C at 1.65 Å, where O had 1 C at 1.25 Å. At a charge of +1 the defect has the localised hole. 49% of its orbital is on one S, with 7% on one O and 12% in all on two C, up to 4.6 Å away. The S's bond to C, of 1.65 Å, shortens by 0.02 Å, and its 2 bonds to Li, of 2.37 Å, lengthen by 0.19 Å.", "These energies put the crystal 294 meV per atom above its competing phases of other formulas, so it is taken as level with them, which narrows the chemical potentials' range or fixes them.", "The following capture's numbers are only for information, and aren't settled, since the carrier is loosely trapped, and in GaN such a one's emission came out 0.8 eV too low. At a charge of +1 the defect can capture an electron from the conduction-band bottom, which frees 3.09 eV. The atoms then move, by 1.9 amu^½ Å in mass-weighted distance, and give 0.67 eV to phonons, so the emission peaks at 2.43 eV. Of that relaxation, 0.33 eV is the correction for the cell's size, mostly for the ions' polarisation beyond it. The motion and its forces are only those within the cell. By the forces that set off that motion, the phonons' mean energy is 105 meV, and so the Huang–Rhys factor is 6.3. That makes the band 0.62 eV wide at half its height in the cold, and 0.63 eV at 300 K. The two states' parabolas cross 2.2 eV up, which is the classical barrier to capture without light. Any error in HSE06's gap passes into these energies.", "By this method a hole also traps itself in the perfect crystal, by 0.39 eV, so no more than the rest of its depth binds it to the defect.", "O₂ is taken as no richer than at 1000 K and 1 bar, and all else is at 0 K. No growth is in equilibrium with so unstable a crystal. Its own atoms' chemical potentials are on average 0.29 eV higher than those that are used, and one element's may be many times that, which would shift the formation energies, but not the levels. The supercell's shape and volume were held, and the strain around this S reaches its images, so the formation energies may be too high or too low.", "At a charge of −1, where it isn't stable, the last carriers may be the band's own, which only so small a cell holds near the defect. An electron that might trap itself beside it wasn't sought. Only the nearest neighbours are listed, so longer bonds may be left out. HSE06 often makes so wide a gap too narrow, by a few tenths of an eV or, in the widest, by over 2 eV, so levels may lie further from one edge or both than is given, and one just inside the true gap may be missed. The edges' error also passes into the formation energies of charged states, and of those with a shallow or localised carrier."]}, "run_times": {"this_property": ["Our DFT code, r²SCAN single point (10 atoms, 96 k-points): 6 s on 4 vCPUs (Intel Xeon).", "Our DFT code, HSE06 single point with band energies (10 atoms, 96 k-points, bands at 2 k-points): 62 s on 16 vCPUs (Intel Xeon).", "Our DFT code, r²SCAN single point with band energies (10 atoms, 175 k-points, bands at 4 k-points): 7 s on 4 vCPUs (Intel Xeon).", "Our DFT code, r²SCAN DFPT Γ-point phonons, permittivity and Born charges with their ground state (10 atoms, 144 k-points, further k-points of its own for the field's response): 14 s on 16 vCPUs (Intel Xeon).", "pydefect, finite-size charge corrections, 26 runs: 2 to 8 s each on 4 vCPUs, summing to 1.8 min.", "Our DFT code, r²SCAN single point, 5 runs (80 atoms, 1 k-point): from 16 s to 38 s (spin-polarised, charged cell) on 4 vCPUs (Intel Xeon), summing to 2.1 min.", "Our DFT code, r²SCAN single point with band energies (10 atoms, 175 k-points, bands at 18 k-points): 8 s on 4 vCPUs (Intel Xeon).", "Its runs, timed or not, include those on the perfect crystal, and any on an element, but not those behind its hull of competing phases."]}}